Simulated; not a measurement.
{"formula": "SrCuPuO5", "space_group": "C2/c", "property": "relaxed structure and formation energy", "method": {"name": "r²SCAN", "program": "dft", "known_error": "On compounds of Pa to Cm in our tests, with or without rVV10, it missed over 50 measured formation enthalpies by 0.07 to 0.08 eV per atom and 147 volumes by 2.2% on average."}, "notes": ["A learned potential took the relaxation's first steps, and DFT finished it. No distortion of lower symmetry was looked for, except any that an order of spins or orbitals brings, so the crystal may be unstable against one.", "The values with spin–orbit coupling rest on a further run, with no atom moved and the spins started along c. All the others leave it out. With Pa to Cm we haven't tested the coupling's effect on the formation energy against measurement, and it can differ much between functionals and between programs.", "The hull is built from a list of measured and predicted phases of these elements, in the same method. Most of those were relaxed by a learned potential and then loosely by DFT, which in a few left the potential's cell as it was.", "In our tests the cohesive energies of 22 transition metals missed by 0.4 eV per atom on average, and a compound carries its elements' errors in proportion.", "In our tests the cohesive energies of Th to Cm missed by up to 1 eV per atom.", "The density takes Pu's mass number as 244.", "A label such as O1 counts that element's sites, in the structure's order.", "The formation energy is relative to fcc Sr (ferromagnetic in r²SCAN, unlike the real metal; the moments lower that metal by about 8 meV per Sr atom), fcc Cu, distorted δ-Pu (not its usual form, antiferromagnetic in r²SCAN, unlike the real metal) and O₂ molecules.", "Our list of phases has no other structure of this formula, so none was compared.", "A partly filled 5f shell has several states in r²SCAN, and a calculation can end in one that is up to 0.1 eV per atom above the lowest, with another gap and another ranking of the magnetic orders.", "The moments on plutonium are the spins alone, without the orbital moment, which opposes the spin and is usually as large or larger. The real moments on plutonium, and their order, may be quite different, or they may vanish.", "Plutonium has no stable isotope, so this crystal is radioactive.", "Without a U, r²SCAN can turn an insulating oxide or halide with moments into a metal.", "r²SCAN can give a metal moments that are too large, or that the real one lacks, and can choose the wrong order."], "caution": "Some of these results are doubtful; see the notes after them.", "values": {"formation_energy_eV_per_atom": -2.325, "energy_above_hull_meV_per_atom": 132, "cohesive_energy_eV_per_atom": 5.22, "band_gap_eV": 0.0, "states_at_fermi_level_per_eV_per_atom": 0.06, "unenhanced_sommerfeld_coefficient_mJ_per_K2_per_mol_of_atoms": 0.15, "density_g_per_cm3": 6.6, "volume_Å3_per_atom": 14.95, "magnetic_order": "ferrimagnetic", "kind_of_order_is_decided_in_this_method": true, "net_moment_μB_per_formula_unit": 1.0, "formation_energy_with_spin_orbit_eV_per_atom": -2.393, "band_gap_with_spin_orbit_eV": 0.0, "states_at_fermi_level_with_spin_orbit_per_eV_per_atom": 0.08, "dimensions_of_bonding": 3, "is_polar": false, "nearest_neighbours_Å": {"Cu–O": 1.9, "Pu–O": 1.93, "Sr–O": 2.45}, "neighbours": {"Sr": "7 O at 2.45 to 2.68 Å", "Cu": "4 O (2 at 1.90 and 2 at 2.06 Å) [CuO₄, with angles of 88, 104, 105 and 139°]", "Pu": "6 O (2 at 1.93, 2 at 2.07 and 2 at 2.10 Å) [PuO₆ octahedron, angles 84 to 96°]", "O1": "2 Pu at 2.10 Å (148° apart) and 1 Sr at 2.45 Å", "O2": "1 Pu at 1.93 Å, 1 Cu at 2.06 Å and 1 Sr at 2.55 Å", "O3": "1 Cu at 1.90 Å, 1 Pu at 2.07 Å and 2 Sr at 2.61 and 2.68 Å"}, "shortest_distances_of_other_pairs_Å": {"Cu–Pu": 3.3, "Sr–Pu": 3.59, "Sr–Cu": 3.59}, "lowest_mixture_of_other_formulas": [{"formula": "SrPuO4", "space_group": "Pbcm", "share_of_atoms": 0.75, "formation_energy_eV_per_atom": -3.02, "structure_is_by_analogy": true}, {"formula": "CuO", "space_group": "C2/c", "share_of_atoms": 0.25, "formation_energy_eV_per_atom": -0.771, "structure_is_from": "the Materials Project"}], "energy_above_that_mixture_meV_per_atom": 132}, "structure": {"cell": {"a": 7.239, "b": 9.231, "c": 7.964, "beta": 115.94}, "sites": [["Sr", "4e", 0, 0.0785, 0.25], ["Cu", "4e", 0, 0.4678, 0.25], ["Pu", "4c", 0.25, 0.25, 0], ["O", "4e", 0, 0.8135, 0.25], ["O", "8f", 0.0657, 0.3072, 0.1039], ["O", "8f", 0.2371, 0.0397, 0.0832]], "relaxed_in": "r²SCAN", "before_relaxation": {"source": "a calculated one from the Alexandria database", "space_group": "C2/c", "cell": {"a": 7.293, "b": 9.39, "c": 8.039, "beta": 116.46}, "sites": [["Sr", "4e", 0, 0.0777, 0.25], ["Cu", "4e", 0, 0.4592, 0.25], ["Pu", "4c", 0.25, 0.25, 0], ["O", "4e", 0, 0.8152, 0.25], ["O", "8f", 0.0632, 0.3038, 0.1037], ["O", "8f", 0.2396, 0.0438, 0.0834]]}}, "notes_on_the_results": {"notes": ["The states at the Fermi level are averaged over about 0.1 eV. Its bands overlap so little that this average may be what gives it most of them, so they and the Sommerfeld coefficient are only rough.", "Through its 7 O, Sr shares edges with 2 Sr, 1 Cu and 4 Pu, and corners with 4 Cu. Through its 4 O, Cu shares an edge with 1 Sr, and corners with 4 Sr and 4 Pu. Through its 6 O, Pu shares edges with 4 Sr, and corners with 4 Cu and 2 Pu (Pu–O–Pu 148°).", "It has no gap, as the valence and conduction bands overlap, by at least 0.11 eV. r²SCAN puts the filled 5f levels of plutonium too high and the empty ones too low, which can close a gap, and then makes its magnetic order unreliable.", "With spin–orbit coupling it has no gap, as the valence and conduction bands, of both spins together, overlap by at least 0.07 eV. Without it there is none, as they overlap by at least 0.11 eV. The two overlaps come from different k-points, so a change in them needn't all be the coupling's."]}, "run_times": {"relaxation_and_ground_state": ["The learned potential PET-OMat, first guess at the structure, which DFT may not use (16 atoms): 12 s on 4 vCPUs (AMD EPYC).", "r²SCAN single point, 2 runs (16 atoms): 21 s (100 k-points, light settings) and 66 s (45 k-points, spin-polarised) on 4 vCPUs (Intel Xeon).", "r²SCAN single point, 31 runs (spin-polarised): from 22 s (16 atoms, 100 k-points, light settings) to 7.7 min (32 atoms, 192 k-points) on 16 vCPUs, summing to 74 min.", "r²SCAN relaxation, 4 runs (spin-polarised): from 3.3 min (16 atoms, 100 k-points, 7 steps) to 19 min (32 atoms, 105 k-points, 8 steps) on 16 vCPUs (Intel Xeon), summing to 35 min.", "r²SCAN single point with band energies, 4 runs (16 atoms, 384 k-points, spin-polarised): from 2.1 min (bands at 20 k-points) to 3.2 min (bands at 259 k-points) on 16 vCPUs (Intel Xeon), summing to 11 min.", "r²SCAN single point with density of states (16 atoms, 100 k-points, 800-point k-mesh for the density of states, spin-polarised): 83 s on 16 vCPUs (Intel Xeon).", "r²SCAN+SOC single point with density of states (16 atoms, 100 k-points, 800-point k-mesh for the density of states): 8.8 min on 16 vCPUs (Intel Xeon).", "r²SCAN+SOC single point with band energies (16 atoms, 100 k-points, bands at 20 k-points): 5.0 min on 16 vCPUs (Intel Xeon).", "Together these used 36 vCPU-hours."]}}